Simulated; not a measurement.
{"formula": "HfZr4Zn3", "space_group": "P4/mmm", "property": "plasma frequency and Fermi velocity", "method": {"name": "r²SCAN", "program": "The DFT code and BoltzTraP2 26.3.1", "known_error": "In our tests on 28 metals, its plasma frequencies missed the measured ones by 13% in the median and were mostly too high, most of all in the magnets Fe and FeSn, at 1.7 and 2.6 times the measured."}, "notes": ["BoltzTraP2 interpolated the bands from 840 irreducible k-points. The sums over the Fermi surface are at 300 K, without spin–orbit coupling. The plasma frequency is Drude's, unscreened. All electrons are taken to have one mean free path λ, which isn't calculated. Correlations that make electrons heavier are left out."], "values": {"plasma_frequency_eV": 3.08, "rms_fermi_velocity_1e5_m_per_s": 3.24, "resistivity_times_mean_free_path_1e-16_ohm_m2": 18.2, "lowest_plasma_frequency_eV": 1.39, "highest_plasma_frequency_eV": 3.64, "resistivity_times_mean_free_path_along_best_axis_1e-16_ohm_m2": 13.3, "resistivity_times_mean_free_path_along_worst_axis_1e-16_ohm_m2": 69.1}, "structure": {"cell": {"a": 3.287, "c": 14.486}, "sites": [["Hf", "1a", 0, 0, 0], ["Zr", "2h", 0.5, 0.5, 0.1454], ["Zr", "2h", 0.5, 0.5, 0.3825], ["Zn", "1b", 0, 0, 0.5], ["Zn", "2g", 0, 0, 0.2658]], "relaxed_in": "r²SCAN", "starting_structure": "a calculated one from the Alexandria database"}, "ground_state": {"method": "r²SCAN", "program": "dft", "energy_above_hull_meV_per_atom": 24, "magnetic_order": "none"}, "notes_on_the_results": {"notes": ["The plasma frequency is 3.64 eV in the ab plane and 1.39 along c, with a root mean square of 3.08. On their own k-mesh, these sums have 0.68 states per eV and atom at the Fermi level.", "The resistivity times λ is 13.3 × 10⁻¹⁶ Ω m² in the ab plane and 69.1 along c, with a harmonic mean of 18.2."]}, "run_times": {"this_property": ["r²SCAN single point with band energies, 2 runs (8 atoms, 288 k-points): 17 s (bands at 63 k-points) and 24 s (bands at 144 k-points) on 4 vCPUs (AMD EPYC).", "r²SCAN single point with band energies, 5 runs (8 atoms, 288 k-points): from 10 s (bands at 330 k-points) to 17 s (bands at 840 k-points) on 16 vCPUs (AMD EPYC), summing to 74 s.", "BoltzTraP2, band interpolation and Boltzmann transport, 4 runs (8 atoms, 8 bands): from 3 s (144 irreducible k-points) to 8 s (840 irreducible k-points) on 4 vCPUs, summing to 21 s.", "Together these used 24 vCPU-minutes."]}}